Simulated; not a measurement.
{"formula": "Y2ScPt2", "space_group": "P4/mbm", "property": "optical response and colour of a metal", "method": {"name": "r²SCAN", "program": "dft", "known_error": "In our tests on 21 metals, its reflectance near 633 nm missed the measured one by 4 percentage points in the median, but by 19 to 28 in copper, TiN and AuAl₂, and in an earlier test by 38 in VN."}, "notes": ["The spectrum is that of independent particles, without local fields or spin–orbit coupling. The free electrons' damping isn't calculated, but taken as 0.1 eV. The transitions between bands are smeared by 0.1 eV, and their lifetimes, which would smooth peaks and dips, are left out.", "A reflectance is a flat surface's at normal incidence, and the colour is that of its mirror reflection in daylight. They and ε are means over polarisations. The film is free-standing and has that mean ε, and the sunlight is AM1.5G. The sphere is far smaller than the wavelength, and a value for a range is a mean over photon energy. The dip is the lowest clear local minimum from 390 to 750 nm, and its place is only rough.", "The lowest plasmon is taken as the first energy at which ε₁ rises through zero with an ε₂ under 2, or under 5 if that zero is sharp. The strongest peak of energy loss can lie far higher. Over 8 eV ε₁ often grazes zero, so the plasmon can be many eV wide, and another zero could have counted. Its energy hasn't been tested against measurement."], "values": {"unscreened_plasma_energy_of_free_electrons_eV": 2.56, "least_unscreened_plasma_energy_over_polarisations_eV": 2.33, "polarisation_of_plasmon_and_onset": "along c", "lowest_plasmon_eV": 12.9, "interband_onset_eV": null, "reflectance_percent": {"450 nm": 43, "550 nm": 55, "633 nm": 58, "650 nm": 58}, "permittivity_at_633_nm": {"ε1": -5.0, "ε2": 17}, "dip_in_reflectance": {"wavelength_nm": 410, "reflectance_percent": 35}, "interband_ε2": {"0.5 eV": 78, "0.75 eV": 57, "1 eV": 42, "1.25 eV": 34, "1.5 eV": 26, "2 eV": 17, "3 eV": 8.1, "5 eV": 8.2}, "plasmonic_quality_−ε1/ε2_at_633_nm": 0.29, "colour_CIELAB": {"L*": 79, "a*": -2, "b*": 12, "C*": 12}, "sunlight_absorbed_by_an_opaque_piece_percent": 41, "daylight_through_a_10_nm_film_percent": 30, "width_of_hyperbolic_range_eV": 0.0, "absorption_of_a_small_sphere_in_water_um2_per_um3": {"400 to 700 nm": 22, "700 to 1350 nm": 5.0}, "mean_interband_ε2_from_800_to_2500_nm": 45}, "structure": {"cell": {"a": 7.402, "c": 4.106}, "sites": [["Y", "4g", 0.1654, 0.6654, 0], ["Sc", "2b", 0, 0, 0.5], ["Pt", "4h", 0.3595, 0.8595, 0.5]], "relaxed_in": "r²SCAN", "starting_structure": "a calculated one from the Alexandria database"}, "ground_state": {"method": "r²SCAN", "program": "dft", "energy_above_hull_meV_per_atom": 56, "magnetic_order": "none"}, "notes_on_the_results": {"notes": ["The free electrons' plasma energy is 2.56 eV (2.3 across c and 3.0 along c). The plasmon is given for light polarised along c, where the crystal conducts best. That polarisation's ε₁ first rises through zero at 0.32 eV, but with an ε₂ of 119 that is too damped to count as a plasmon. The lowest zero that is sharp, or has little loss, is the plasmon at 12.90 eV.", "Up to 8 eV, the mean ε₂ of the transitions between bands has a local peak of 12 at 3.6 eV. For light polarised along c, the ε₂ of the transitions between bands is already over 1 at 0.3 eV, the lowest energy that is looked at, so no onset is given. A clear window, in which it stays under 1 just above the plasmon, is looked for only where the plasmon lies under 5 eV.", "At 633 nm, depending on the polarisation, it reflects 55% across c and 62% along c, a contrast of 7 points.", "Between 0.5 and 5 eV, a small sphere of it in water absorbs with its most prominent peak at 2.82 eV, where its cross-section for each volume is 33 μm² per μm³ and ε is −1.1 + 6.9i for the polarisation that absorbs most. By 5 eV that cross-section has risen further, to 66. The sphere's plasmon needs ε₁ near −3.5 and a small ε₂.", "From 3.69 eV to 4.35 eV, ε₁ is negative for one polarisation and positive for another, and that is the widest of several such stretches. But to count as hyperbolic it has to be larger in size than ε₂ in both, and no such range is 0.05 eV wide. Within that stretch it comes nearest at 4.21 eV, where ε is −3.1 + 11i across c and 3.2 + 11i along c."]}, "run_times": {"this_property": ["r²SCAN single point with independent-particle optics (10 atoms, 252 k-points, 63-point k-mesh for the optics, 184 bands, k·p interpolation between the k-points): 98 s on 4 vCPUs (AMD EPYC)."]}}